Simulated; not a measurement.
{"formula": "RbNpNbO6", "space_group": "Imma", "property": "band gap", "method": {"name": "HSE06, without phonons or spin–orbit coupling", "program": "dft", "known_error": "We have no test on such magnets, and in our tests on four magnetic dioxides of actinides HSE06 missed the measured gap by 0.3 eV on average."}, "notes": ["Whether the gap is direct is judged in the zone of the magnetic cell, which is twice as large as the crystal's primitive cell and folds its bands.", "Spin–orbit coupling, which is left out, splits a partly filled f shell, and may change this gap markedly.", "The remaining notes are on the crystal's structure and ground state.", "A partly filled 5f shell has several states in r²SCAN, and a calculation can end in one that is up to 0.1 eV per atom above the lowest, with another gap and another ranking of the magnetic orders.", "The ground state's moments on neptunium are the spins alone, without the orbital moments that spin–orbit coupling brings. The real moments on neptunium, and their order, may be quite different, or they may vanish.", "r²SCAN puts the filled 5f levels of neptunium too high and the empty ones too low, so the real gap may be much wider than r²SCAN's, as it was by 1.5 to 2 eV in our tests of three dioxides.", "r²SCAN can choose the wrong magnetic order, or give one to a crystal that really has none."], "caution": "The crystal's structure or ground state is in some doubt; see the notes after the results.", "values": {"band_gap_eV": 3.23, "gap_type": "direct", "least_direct_gap_eV": 3.23, "band_gap_with_spin_orbit_eV": null}, "structure": {"cell": {"a": 7.412, "b": 7.763, "c": 10.67}, "sites": [["Rb", "4e", 0, 0.25, 0.6099], ["Np", "4a", 0, 0, 0], ["Nb", "4c", 0.25, 0.25, 0.25], ["O", "4e", 0, 0.25, 0.3067], ["O", "4e", 0, 0.25, 0.925], ["O", "16j", 0.1956, 0.0662, 0.125]], "relaxed_in": "r²SCAN", "starting_structure": "a calculated one from the Alexandria database"}, "ground_state": {"method": "r²SCAN", "program": "dft", "energy_above_hull_meV_per_atom": 31, "band_gap_eV": 1.83, "band_gap_with_spin_orbit_eV": 1.57, "magnetic_order": "antiferromagnetic"}, "notes_on_the_results": {"notes": ["HSE06 with spin–orbit coupling isn't set up here for magnets. The change that the coupling makes in r²SCAN would leave a gap of 2.97 eV, but what it does to this partly filled shell there needn't hold in HSE06.", "The remaining notes are on the crystal's structure and ground state.", "The ground state's band edges weren't searched for again with spin–orbit coupling, so its gap with that may be too wide."]}, "run_times": {"this_property": ["HSE06 single point with band energies, 2 runs (36 atoms, 18 k-points, bands at 8 k-points, spin-polarised): 16 to 19 min each on 32 vCPUs (Intel Xeon).", "PBEsol+U single point, 2 runs (36 atoms, 4 k-points, spin-polarised): 40 to 50 s each on 4 vCPUs (Intel Xeon).", "PBEsol+U search for the lowest filling of the orbitals (36 atoms, 4 k-points, spin-polarised, light settings): 2.3 min on 4 vCPUs (Intel Xeon).", "Together these used 19 vCPU-hours."]}}